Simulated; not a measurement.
{"formula": "ZnGeAsP", "space_group": "Cc", "property": "doping limits", "method": {"name": "r²SCAN supercells of the charged native defects, at one k-point, corrected for their size, and set against HSE06's band edges", "program": "VASP 6.6.1, with our DFT code for the band edges and the permittivity, and pydefect 0.10.1 for the correction", "known_error": "Where two crystals' limits differed by 0.75 eV or more, the one with the lower value had reached the higher measured carrier density in 26 of 26 p-type pairs, mostly against three oxides, and 36 of 47 n-type ones, and in wide gaps the limits can be too hopeful by 0.7 eV or more."}, "notes": ["The limits are from vacancies of Zn, Ge, As and P; interstitial Zn, Ge, As and P; the antisites P on Zn, P on Ge, As on Zn, As on Ge, Zn on P, Zn on As, Ge on Zn, Zn on Ge, Ge on P and Ge on As. Net charges are in brackets, with any spin. With its electrons paired, each is taken at its usual charges, or, if it has none, at growing charges of both signs, up to one that is too great for it, and beyond 4 only as far as its ions' full charges lead. Unpaired electrons are tried where one of those states has a level for them. A listed state needn't be the defect's stable one anywhere in the gap, and at a high charge may include carriers that the host traps beside it. The supercell has 48 atoms, and its images lie 10.3 Å apart. There, at one mean-value k-point, away from Γ, VASP relaxed 123 defect structures with PBEsol, and then, with r²SCAN, each defect's best at each charge that it held. A relaxation stops, often at its first step in the second functional, once it is predicted to gain under 4 meV more in the first or 8 meV in the second, and that gain is counted. One that runs out of steps may have up to 50 meV left. The size correction (after Kumagai and Oba) uses a static permittivity of 13.3 to 13.7 by axis.", "A limit is the Fermi level at which the first of these native defects costs nothing, and says nothing of whether a dopant dissolves or is shallow.", "The remaining notes are on the crystal's structure and ground state.", "The gap in r²SCAN is typically 20 to 30% too narrow, by our tests."], "values": {"host_band_gap_eV": 1.61, "p_type_limit_above_valence_band_eV": -0.26, "n_type_limit_below_conduction_band_eV": 0.44, "growth_for_these_limits": "the best for each doping"}, "structure": {"cell": {"a": 7.87, "b": 7.863, "c": 6.72, "beta": 125.5}, "sites": [["Zn", "4a", 0, 0.1345, 0], ["Ge", "4a", 0.0136, 0.3798, 0.5001], ["As", "4a", 0.1341, 0.1245, 0.7501], ["P", "4a", 0.1317, 0.3781, 0.2505]], "relaxed_in": "r²SCAN", "starting_structure": "a calculated one from the Open Quantum Materials Database"}, "ground_state": {"method": "r²SCAN", "program": "our DFT code", "energy_above_hull_meV_per_atom": 3, "magnetic_order": "none"}, "notes_on_the_results": {"notes": ["Aligned by the mean electrostatic potential, HSE06's valence-band top lies 0.23 eV below r²SCAN's, and its conduction-band bottom 0.21 eV above r²SCAN's, whose gap is 1.17 eV with the supercell's settings. The chemical potentials are bounded by the crystal's competing phases, calculated in our DFT code with r²SCAN at 0 K. Any lower form of its own formula is ignored. These energies put the crystal 3 meV per atom above its competing phases of other formulas, which is within the functional's error, so it is taken as level with them, which narrows the chemical potentials' range or fixes them.", "p-type limit: −0.26 eV, counted from the valence-band top into the gap, and so inside the band. Only with the Fermi level there would Ge on Zn (2+) cost nothing. By HSE06's edges that is too near the edge to tell whether p-type doping is hindered. This is with chemical potentials, counted from the elements at 0 K, of −0.19 eV for Zn, −0.17 eV for Ge, −0.28 eV for As and −0.40 eV for P, in equilibrium with solid ZnGeAs₂ from the Materials Project, solid ZnGeP₂ from the Materials Project, solid ZnP₂ from the Materials Project and solid Zn₃P₂ from the Materials Project.", "In that growth, with the Fermi level at the valence-band top, the formation energies, in the order in which the donors would pin it, are 0.51 eV for Ge on Zn (2+), 0.55 eV for P on Ge (+), 1.19 eV for interstitial Zn (2+), 0.62 eV for As on Ge (+), 2.16 eV for Zn on P (3+), 2.19 eV for P on Zn (3+), 2.53 eV for As on Zn (3+), 1.81 eV for Zn on P (2+, spin 1/2), 1.95 eV for As on Zn (2+, spin 1/2), 2.96 eV for Zn on As (3+), 3.32 eV for interstitial P (3+), 2.26 eV for P on Zn (2+, spin 1/2), 4.58 eV for interstitial Ge (4+), 3.53 eV for interstitial As (3+), 1.35 eV for Zn on As (+), 2.77 eV for interstitial Ge (2+), 1.40 eV for the P vacancy (+), 1.44 eV for Ge on Zn (+, spin 1/2), 3.11 eV for interstitial P (2+, spin 1/2), 3.23 eV for interstitial As (2+, spin 1/2), 1.66 eV for Zn on P (+), 2.09 eV for interstitial Zn (+, spin 1/2), 2.18 eV for the As vacancy (+), 2.23 eV for As on Zn (+), 2.64 eV for P on Zn (+), 3.00 eV for interstitial P (+), 3.18 eV for interstitial As (+) and 3.76 eV for interstitial Ge (+, spin 1/2). Where a defect costs more at a greater charge, by these energies it never takes that charge with the Fermi level in the gap. Ge on Zn (2+) has 2 P at 2.38 Å and 2 As at 2.46 Å, where Zn had 2 P at 2.36 Å and 2 As at 2.45 Å.", "n-type limit: 0.44 eV, counted from the conduction-band bottom into the gap. With the Fermi level there, Zn on Ge (2−) costs nothing. This is with chemical potentials, counted from the elements at 0 K, of −0.72 eV for Zn, −0.05 eV for Ge, −0.07 eV for As and −0.19 eV for P, in equilibrium with solid ZnGeAs₂ from the Materials Project, solid ZnGeP₂ from the Materials Project, solid GeAs₂ from the Materials Project and solid GeAs from the Materials Project.", "In that growth, with the Fermi level at the conduction-band bottom, the formation energies, in the order in which the acceptors would pin it, are −0.88 eV for Zn on Ge (2−), −0.35 eV for the Zn vacancy (2−), −0.02 eV for Ge on As (−), 0.04 eV for Ge on P (−), 0.72 eV for the Ge vacancy (4−), 0.95 eV for the Ge vacancy (3−, spin 1/2), 1.39 eV for the P vacancy (4−, spin 1/2), 1.07 eV for the P vacancy (3−), 1.21 eV for the As vacancy (3−), 1.68 eV for Zn on P (3−), 1.76 eV for Zn on As (3−), 1.35 eV for the As vacancy (2−, spin 1/2), 1.39 eV for the P vacancy (2−, spin 1/2), 1.61 eV for Zn on As (2−, spin 1/2), 1.89 eV for Zn on P (2−, spin 1/2), 1.17 eV for the As vacancy (−), 5.21 eV for interstitial As (4−, spin 1/2), 1.34 eV for the P vacancy (−), 4.18 eV for interstitial As (3−), 4.83 eV for interstitial P (3−), 1.76 eV for Zn on As (−), 3.69 eV for interstitial As (2−, spin 1/2), 4.34 eV for interstitial P (2−, spin 1/2), 2.23 eV for Zn on P (−), 2.73 eV for interstitial P (−) and 3.07 eV for interstitial As (−). Where a defect costs more at a greater charge, by these energies it never takes that charge with the Fermi level in the gap. Zn on Ge (2−) has 2 P at 2.33 Å and 2 As at 2.42 Å, where Ge had 2 P at 2.34 Å and 2 As at 2.43 Å.", "The P vacancy (3+), the P vacancy (2+), the As vacancy (3+), the As vacancy (2+), interstitial Ge (3+), Zn on P (5+), Zn on P (4+), Zn on As (5+), Zn on As (2+) and Zn on As (4+) are left out, since each doesn't hold that charge here, and takes electrons from the valence band or from distant atoms. The As vacancy (4−) is left out, since it doesn't hold that charge here, and gives electrons to the conduction band or to distant atoms. Whether a defect holds a charge was tested only in PBEsol or r²SCAN, so a state that is left out might be held with the Fermi level between r²SCAN's band edge and HSE06's. The p-type limit lies beyond r²SCAN's own band edge, so such a state could pin the Fermi level sooner. A hole or an electron in a wide orbital that is made of a band's own states is taken to move with that band's edge from r²SCAN to HSE06. The formation energies above include that change, which is 0.46 eV for the As vacancy (+), 0.46 eV for interstitial Ge (4+), 0.46 eV for As on Zn (3+), 0.46 eV for Zn on P (3+), 0.23 eV for Zn on P (2+, spin 1/2), 0.46 eV for Zn on As (3+), 0.21 eV for interstitial P (2−, spin 1/2), 0.21 eV for interstitial As (2−, spin 1/2) and 0.21 eV for interstitial As (4−, spin 1/2)."]}, "run_times": {"this_property": ["Our DFT code, r²SCAN single point (8 atoms, 60 k-points): 8 s on 4 vCPUs (AMD EPYC).", "Our DFT code, HSE06 single point with band energies (8 atoms, 100 k-points, bands at 3 k-points): 98 s on 16 vCPUs (AMD EPYC).", "Our DFT code, r²SCAN single point with band energies (8 atoms, 128 k-points, bands at 4 k-points): 13 s on 4 vCPUs (AMD EPYC).", "Our DFT code, r²SCAN DFPT Γ-point phonons, permittivity and Born charges with their ground state (8 atoms, 128 k-points, 432-point k-mesh for the density and further k-points of its own for the field's response): 1.7 min on 16 vCPUs (AMD EPYC).", "pydefect, finite-size charge corrections, 178 runs: 2 to 4 s each on 4 vCPUs, summing to 7.1 min.", "Its runs, timed or not, include those on the perfect crystal, and any on an element, but not those behind its hull of competing phases."]}}